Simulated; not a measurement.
{"formula": "Ba3Fe2HfO9", "space_group": "P-3m1", "property": "magnetic moments under pressure", "method": {"name": "r²SCAN+U (U = 2.5 eV on Fe), from cells of slightly less and more volume with the shape and atoms relaxed, at 0 K", "program": "dft", "known_error": "In our tests of r²SCAN on three strongly magnetic metals, the net moment's fall with pressure was within 12% of the measured one in two of them, but three times too small in YFe₂, and in 29 crystals whose d ln m/d ln V was 1 or more, another meta-GGA found no magnetic order in half, and typically differed by a factor of two in the rest."}, "notes": ["The values leave out spin–orbit coupling.", "The remaining notes are on the crystal's structure and ground state.", "r²SCAN+U can choose the wrong magnetic order, or give one to a crystal that really has none."], "caution": "The crystal's structure or ground state is in some doubt; see the notes after the results.", "values": {"log_moment_slope_with_log_volume": 0.37, "hydrostatic_bulk_modulus_GPa": 151}, "structure": {"cell": {"a": 5.7, "c": 6.978}, "sites": [["Ba", "1a", 0, 0, 0], ["Ba", "2d", "1/3", "2/3", 0.3255], ["Fe", "2d", "1/3", "2/3", 0.8343], ["Hf", "1b", 0, 0, 0.5], ["O", "3e", 0.5, 0, 0], ["O", "6i", 0.1711, 0.8289, 0.673]], "relaxed_in": "r²SCAN+U (U = 2.5 eV on Fe)", "starting_structure": "a calculated one from the Alexandria database"}, "ground_state": {"method": "r²SCAN+U", "program": "dft", "energy_above_hull_meV_per_atom": 46, "magnetic_order": "ferromagnetic"}, "notes_on_the_results": {"notes": ["With 2% less and more volume (steps of 0.02 in ln V), and the shape and atoms relaxed, in the same magnetic order, the pressure changes by +3.17 and −2.87 GPa, which is a bulk modulus of 151 GPa. Each 1% of volume changes a by 0.33% and c by 0.33%.", "The integral of the spin density's size, which is 0.59 μB per atom, changes by −0.71% when squeezed and by +0.78% when stretched, so d ln m/d ln V is 0.37. The net moment changes by 0.000 and +0.005 μB per formula unit.", "The remaining notes are on the crystal's structure and ground state.", "The Fe ions lie on a symmetry axis and, by a rough count from the net moment, may have their d level partly filled, and no run started from a Jahn–Teller distortion that alternates from ion to ion. So r²SCAN+U could have missed a gap that needs such a distortion, or an order of the orbitals or charges.", "The crystal comes out as a metal with its U, which suits insulators: a U favours moments, and an order of charges or orbitals that would open a gap can be missed."]}, "run_times": {"this_property": ["r²SCAN+U relaxation in a fixed cell, 5 runs (15 atoms, 525 k-points, spin-polarised): from 25 s (2 steps) to 47 s (4 steps) on 16 vCPUs (AMD EPYC), summing to 2.9 min."]}}